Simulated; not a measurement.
{"title": "GeH₂(g) + Cl* → GeH₂Cl*, at a surface Si atom on Cl-covered Si(111)", "sort": "insertion in a surface bond", "process": "epitaxy on Si from the vapour, or its doping, pretreatment or contamination", "equation": "GeH₂(g) + Cl* → GeH₂Cl*", "surface": "Cl-covered Si(111): unreconstructed. Each dangling bond bears Cl. The site is a surface Si atom. In the equation, * marks a group on the surface.", "molecules": ["germylene"], "series": [{"series": "insertion in a surface bond, as the reaction changes (crystal: Si; face: (111); cover of the other sites: Cl; at a surface Si atom)", "what_changes": "the reaction", "here": "GeH₂(g) + Cl* → GeH₂Cl*"}, {"series": "insertion in a surface bond, as the face changes (reaction: GeH₂(g) + Cl* → GeH₂Cl*; crystal: Si; cover of the other sites: Cl)", "what_changes": "the face", "here": "(111), at a surface Si atom"}, {"series": "insertion in a surface bond, as the crystal changes (reaction: GeH₂(g) + Cl* → GeH₂Cl*; face: (111); cover of the other sites: Cl)", "what_changes": "the crystal", "here": "Si, at a surface Si atom"}], "method": {"slab": "The slab has 8 atomic layers, and was built at the bulk's r²SCAN+rVV10 lattice constants. Its lowest two layers are held, as is the underside's ending of H. The top's reconstruction and cover were chosen, and weren't tested against others. For this record DFT relaxed all but the 27 held atoms of the slab's 90 (Si₇₂H₉Cl₉), in a periodic cell of 11.53 by 11.53 Å at 120° (1.15 nm²) that is 30 Å high. Any DFT that went into making the slab beforehand, as for its lattice constants, was done in our DFT code, another plane-wave PAW code.", "dft": "Plane-wave PAW DFT in VASP 6.6.1, with a cutoff of 500 eV, a 2×2 mesh of k-points shifted from Γ by 0.5 and 0.5 of a step, Gaussian smearing of 0.02 eV and a dipole correction. Each gas is one molecule in a box, at the same cutoff. The PAW datasets are VASP's Cl_h, Ge_d, H_GW and Si, whose projectors are applied in real space on slabs. Structures were converged on r²SCAN+rVV10's own forces, to 0.03 eV/Å unless a doubt says otherwise, by our optimiser, in which a learned potential only chooses the next point. Each energy is then a single point from a fresh start, with its total moment held at a whole number. Where a closed shell on a slab had orbitals that polarise easily, or a narrow gap, a start with opposed moments was tried too, and a triplet if that won, if the gap was narrow or, in r²SCAN+rVV10, if one atom had filled and empty levels close together. A molecule with a small gap was tried at other total moments. Other methods began from r²SCAN+rVV10's moments, and on a slab kept an open shell's total. The lowest state is given, and that search can miss a lower one. The values in HSE06-D3(BJ), rev-vdW-DF2 and RPBE are such single points on r²SCAN+rVV10's structures, and not those methods' own minima or saddles. RPBE has no dispersion term, so can put a state that dispersion binds, as it does a large adsorbed molecule, far too high. Short launches in RPBE start each run, seed its spins, and print the charges of r²SCAN+rVV10's orbitals, which they then hold still. Their energies and forces, of which VASP can warn, aren't used.", "search": "Paths were searched with the potential PET-MAD (PET-MAD-S 1.6, learned from r²SCAN without spin), with D3(BJ) added. From 1 choice of reacting atoms it relaxed 109 poses with the bonds half made, tried to climb from 15 of them to saddles, and drove the bonds from 10 other starts, and found 10 paths, repeats included. 2 of the lowest paths were then tried in DFT. The record gives one that runs downhill from the gas if there is one, and otherwise the lowest, preferring those without side reactions. Each saddle has a negative curvature in DFT, and was followed down on both sides. A lower path, or another reaction altogether, may exist. Any barrier between the gas and the path's start wasn't searched for in DFT.", "clusters": "A value “on a cluster” is the slab's in HSE06-D3(BJ), plus the named method's less HSE06-D3(BJ)'s on H15Cl3GeSi7, which is cut from each structure around the reacting atoms, with H on its 13 cut bonds. A gas is its own cluster. Those runs are PySCF's, all-electron and scalar-relativistic (X2C), with density fitting and no counterpoise correction. The functionals are in x2c-TZVPPall with added diffuse functions, and the VV10 and rVV10 terms are evaluated on densities that were converged without them. Whatever the cluster leaves out, such as most of a molecule's binding by dispersion, stays the hybrid's. As a test of the cut, the change from r²SCAN+rVV10 to HSE06-D3(BJ) in the reaction energy differs by 0.05 eV between cluster and slab, or 3% of that value. In six other cases, ωB97M-V's values on a cluster lay a mean 0.07 eV (6%) from its values on the whole slab in our DFT code, mostly binding more, and 0.19 eV (25%) for one adsorption.", "zero_point_terms": "They are harmonic, from the vibrations of 8 atoms at and around the reacting bonds, with all the others held. Each is for r²SCAN+rVV10's own states, and needn't suit a method whose value is between others. DFT's are from central differences of 0.03 Å, which soften the turning of an X–H, so that a free H₂'s or HF's reads up to about 200i cm⁻¹. "}, "known_errors": ["This sort of step hasn't been checked against measurements. Where 17 of our saddles' energies from the gas were set against experiments, mostly for small molecules on silicon and metals, r²SCAN+rVV10 was off by 0.38 eV on average (70% of their mean size), and too low in 16. On the same structures the error was 0.30 eV (55%) in rev-vdW-DF2, 0.28 eV (51%) in RPBE. These checks, and any counts of repeated searches, are from calculations in our DFT code, another code. On our DFT code's structures for 81 cases, VASP's barriers and energies differed from that code's by a mean 0.016 eV in r²SCAN+rVV10 (1.4% of their mean size), by 0.009 eV or less in HSE06-D3(BJ) and RPBE (under 1%), and by 0.031 eV in rev-vdW-DF2 (3%). In the 38 quickest of 64 cases that were repeated whole, r²SCAN+rVV10's values differed by a median 0.013 eV (1%). But three of those searches ended with another path or site, and had values up to fourfold, or 1.5 eV, apart.", "In 94 random steps of this kind, a second search with two to four times the tries found a path more than 0.1 eV lower, or one with no barrier, in 6, where barriers averaged 1.0 eV. Six slower ones hadn't ended, and neither search can find a mechanism that wasn't among its routes.", "In our DFT code, a finer k-mesh moved barriers and reaction energies by under 0.01 eV on average (under 1%), and by 0.17 eV at most.", "Energies are electronic ones, extrapolated to no smearing, with no zero-point, thermal or entropy terms and no spin–orbit coupling. They hold for this slab and coverage, and the slab's size wasn't varied for this case."], "doubts": ["Some of these results are doubtful; see the notes after them."], "reacting_bonds": {"site_and_mechanism": "the Ge atom enters the Si–Cl bond", "bonds_to_form": ["Ge91–Si5", "Ge91–Cl89"], "bonds_to_break": ["Si5–Cl89"]}, "outcome": "Two saddles were found on the path.", "values": [{"quantity": "barrier, for a part of the step", "definition": "The energy of saddle 1 less that of the adsorbed complex. It's the path's largest rise from a minimum to a later saddle. The path itself starts 0.11 eV above the latter, and no barrier between those two was calculated.", "eV": null}, {"quantity": "saddle's energy from the gas, for a part of the step", "definition": "The energy of saddle 1 less that of the reactants apart. It's negative where the saddle lies below the gas's level.", "eV": null}, {"quantity": "reverse barrier, for a part of the step", "definition": "The energy of saddle 1 less that of the path's end. It's the largest such rise on the way back from the path's end.", "eV": {"r²SCAN+rVV10": 1.69, "HSE06-D3(BJ)": 1.69, "rev-vdW-DF2": 1.47, "RPBE": 1.79, "ωB97M-V on a cluster": 1.63}, "agreement": "The slab's 3 methods with dispersion span 0.22 eV, or 13% of r²SCAN+rVV10's value.", "zero_point_term_to_add_eV": {"r²SCAN+rVV10": -0.04}}, {"quantity": "largest rise", "definition": "Each method's own largest rise from one state to a later one, between the reactants and the products, among the states that it calculated. In r²SCAN+rVV10 it's from the adsorbed complex to saddle 1.", "eV": null}, {"quantity": "adsorption energy", "definition": "The energy of the adsorbed complex less that of the reactants apart. It's negative where the gas binds, before it reacts. Only places near the reacting sites were searched.", "eV": {"r²SCAN+rVV10": -0.34, "HSE06-D3(BJ)": -0.36, "rev-vdW-DF2": -0.33, "RPBE": 0.06, "ωB97M-V on a cluster": -0.29}, "agreement": "The slab's 3 methods with dispersion agree on the sign, and span 0.03 eV, or 9% of r²SCAN+rVV10's value. RPBE, without dispersion, has the opposite sign to r²SCAN+rVV10.", "zero_point_term_to_add_eV": {"r²SCAN+rVV10": 0.06}}, {"quantity": "reaction energy", "definition": "The energy of the path's end less that of the reactants apart. It's negative where the step releases energy. The product is the minimum in which this path ends, and may not be the lowest.", "eV": {"r²SCAN+rVV10": -1.84, "HSE06-D3(BJ)": -1.88, "rev-vdW-DF2": -1.61, "RPBE": -1.07, "ωB97M-V on a cluster": -1.58}, "agreement": "The slab's 3 methods with dispersion agree on the sign, and span 0.27 eV, or 15% of r²SCAN+rVV10's value. RPBE, without dispersion, has the same sign as r²SCAN+rVV10.", "zero_point_term_to_add_eV": {"r²SCAN+rVV10": 0.15}}], "notes": ["Where two minima follow each other on the path, the saddle between them wasn't located. They can differ in conformation or in bonding.", "The first search's path had its top at -0.15 eV from the reactants apart in r²SCAN+rVV10, and a saddle at which none of the step's bonds was clearly changing. So the search was repeated from another seed. That gave a path whose saddles and end reach -0.15 eV, and whose last energy, with any further reactions, is -1.83 eV. It was less sound or not clearly better, so this record gives the first. The first's last energy is -1.84 eV.", "No rate is given, since the barrier or the vibrations that were calculated don't support one.", "HSE06-D3(BJ)'s exact exchange is on VASP's coarser grid (PRECFOCK = Fast). "], "states": {"about": "All of these are r²SCAN+rVV10's, unless a key names another method. An atom's number is its place in the cell, and a bonded neighbour is any atom within about 1.3 times the sum of the covalent radii, which at a saddle can be a mere contact. Energies count from the surface before the step, with any arriving gas far away. An imaginary wavenumber is from DFT's curvature along a direction that the optimiser's model gave, so its size is roughly a lower limit. Stiff vibrations are the harmonic ones above 1300 cm⁻¹, of the atoms around the reacting bonds alone. A slab's gap and edges are those of the whole thin slab at its k-points, surface states and underside included, so they aren't the material's own. Those points omit Γ, so they can overstate even the slab's gap, and serve only to compare states. Where a molecule has no bound empty level, its LUMO is a state of its box. The dipole is the whole cell's, and is positive where its positive end is on top. Bader's charges are left out where their basins were doubtful, and on a slab with covalent bonds between like atoms, where their signs can mislead. Hirshfeld's are on another scale, and are usually several times smaller. ", "in_order": [{"state": "the surface before the step", "is": "a minimum", "lengths_Å": {"Si5–Cl89": 2.06}, "bonded_neighbours_Å": {"Si5": "Cl89 2.06, Si18 2.35, Si14 2.35, Si17 2.35", "Cl89": "Si5 2.06"}, "hirshfeld_charges_e": {"Si5": 0.1, "Cl89": -0.08}, "gap_eV": {"r²SCAN+rVV10": 1.19, "HSE06-D3(BJ)": 1.62}, "band_edges_from_the_vacuum_eV": {"r²SCAN+rVV10": {"highest_filled": -6.01, "lowest_empty": -4.82}, "HSE06-D3(BJ)": {"highest_filled": -6.28, "lowest_empty": -4.66}}, "dipole_e_Å": -0.69}, {"state": "the arriving gas", "is": "a molecule of GeH₂", "stiff_vibrations_per_cm": [1908, 1920], "bonded_neighbours_Å": {"Ge91": "H93 1.59, H92 1.59"}, "hirshfeld_charges_e": {"Ge91": 0.23}, "homo_lumo_gap_eV": {"r²SCAN+rVV10": 2.44, "HSE06-D3(BJ)": 3.16}}, {"state": "the adsorbed complex", "is": "a minimum off the path, the lowest that was found with the gas whole, which may lie at another site", "energy_eV": -0.34, "lengths_Å": {"Ge91–Cl89": 2.77, "Ge91–Cl90": 3.66}, "stiff_vibrations_per_cm": [1879, 1896], "bonded_neighbours_Å": {"Cl89": "Si5 2.09, Ge91 2.77", "Cl90": "Si1 2.06", "Ge91": "H92 1.59, H93 1.59, Cl89 2.77"}, "hirshfeld_charges_e": {"Cl89": -0.01, "Cl90": -0.06, "Ge91": 0.1}, "gap_eV": {"r²SCAN+rVV10": 0.83, "HSE06-D3(BJ)": 1.31}, "dipole_e_Å": -0.84}, {"state": "the path's start", "is": "a minimum", "energy_eV": -0.23, "lengths_Å": {"Ge91–Si5": 3.76, "Ge91–Cl89": 3.4, "Si5–Cl89": 2.07}, "other_bonds_since_the_reactants": "Si17–Ge91, Cl84–Ge91 and Cl87–Ge91 formed"}, {"state": "saddle 1", "is": "a saddle", "energy_eV": -0.15, "lengths_Å": {"Ge91–Si5": 3.66, "Ge91–Cl89": 3.14, "Si5–Cl89": 2.07}, "angles_deg": {"Cl89–Si5–Ge91": 59, "Si5–Cl89–Ge91": 87}, "stiff_vibrations_per_cm": [1983, 2013], "bonded_neighbours_Å": {"Si5": "Cl89 2.07, Si18 2.34, Si17 2.34, Si14 2.35", "Cl89": "Si5 2.07", "Ge91": "H92 1.56, H93 1.56, Cl84 2.42, Si17 2.92"}, "hirshfeld_charges_e": {"Si5": 0.09, "Cl89": -0.06, "Ge91": 0.14}, "gap_eV": {"r²SCAN+rVV10": 1.23, "HSE06-D3(BJ)": 1.62}, "dipole_e_Å": -0.53, "other_bonds_since_the_reactants": "Si17–Ge91 and Cl84–Ge91 formed"}, {"state": "intermediate 1", "is": "a minimum", "energy_eV": -0.22, "lengths_Å": {"Ge91–Si5": 3.24, "Ge91–Cl89": 2.57, "Si5–Cl89": 2.14}, "other_bonds_since_the_reactants": "Si17–Ge91 and Cl84–Ge91 formed"}, {"state": "saddle 2", "is": "a saddle", "energy_eV": -0.17, "lengths_Å": {"Ge91–Si5": 3.19, "Ge91–Cl89": 2.57, "Si5–Cl89": 2.13}, "angles_deg": {"Cl89–Si5–Ge91": 54, "Si5–Cl89–Ge91": 85}, "stiff_vibrations_per_cm": [2004, 2037], "bonded_neighbours_Å": {"Si5": "Cl89 2.13, Si18 2.33, Si17 2.33, Si14 2.35", "Cl89": "Si5 2.13, Ge91 2.57", "Ge91": "H92 1.55, H93 1.55, Cl89 2.57, Cl84 2.58"}, "hirshfeld_charges_e": {"Si5": 0.09, "Cl89": 0.0, "Ge91": 0.08}, "gap_eV": {"r²SCAN+rVV10": 0.99, "HSE06-D3(BJ)": 1.34}, "dipole_e_Å": -0.59, "other_bonds_since_the_reactants": "Cl84–Ge91 formed"}, {"state": "intermediate 2", "is": "a minimum", "energy_eV": -0.22, "lengths_Å": {"Ge91–Si5": 2.98, "Ge91–Cl89": 2.58, "Si5–Cl89": 2.13}, "other_bonds_since_the_reactants": "Cl84–Ge91 formed"}, {"state": "the path's end", "is": "a minimum", "energy_eV": -1.84, "lengths_Å": {"Ge91–Si5": 2.44, "Ge91–Cl89": 2.16, "Si5–Cl89": 3.96}, "stiff_vibrations_per_cm": [2186, 2215], "bonded_neighbours_Å": {"Si5": "Si18 2.36, Si14 2.36, Si17 2.37, Ge91 2.44", "Cl89": "Ge91 2.16", "Ge91": "H93 1.52, H92 1.52, Cl89 2.16, Si5 2.44"}, "hirshfeld_charges_e": {"Si5": 0.01, "Cl89": -0.16, "Ge91": 0.2}, "gap_eV": {"r²SCAN+rVV10": 1.21, "HSE06-D3(BJ)": 1.63}, "dipole_e_Å": -0.75}]}, "structures": {"about": "Positions in Å of the reacting groups and the atoms that hold them, with the vacuum along +z. The slab is periodic in its plane, so two bonded atoms may be printed a cell apart. The minima and saddles are r²SCAN+rVV10's.", "the path's start": "Si5 1.95 5.53 17.76; Si14 1.90 3.36 16.88; Si17 -0.06 6.69 17.44; Si18 3.81 6.66 16.88; Cl84 -2.20 5.03 19.73; Cl87 0.31 9.38 19.73; Cl89 2.33 5.32 19.79; Ge91 -0.60 7.00 20.09; H92 0.13 6.58 21.38; H93 -1.85 7.72 20.62", "saddle 1": "Si5 2.01 5.51 17.72; Si14 1.92 3.33 16.87; Si17 -0.03 6.64 17.42; Si18 3.84 6.67 16.85; Cl84 -2.44 5.24 19.69; Cl87 0.15 9.45 19.73; Cl89 2.49 5.39 19.73; Ge91 -0.42 6.42 20.31; H92 0.01 5.29 21.28; H93 -1.21 7.35 21.29", "saddle 2": "Si5 2.02 5.52 17.66; Si14 1.93 3.30 16.92; Si17 0.00 6.58 17.18; Si18 3.88 6.65 16.82; Cl84 -2.54 5.53 19.73; Cl87 0.00 9.18 19.75; Cl89 2.55 5.55 19.72; Ge91 0.01 5.60 20.13; H92 0.02 4.38 21.08; H93 0.00 6.74 21.19", "the path's end": "Si5 1.94 5.54 17.81; Si14 1.91 3.35 16.93; Si17 0.04 6.66 16.94; Si18 3.84 6.63 16.94; Cl84 -1.89 5.57 19.71; Cl87 -0.09 9.10 19.70; Cl89 3.31 5.48 21.53; Ge91 1.59 5.57 20.23; H92 0.78 4.34 20.60; H93 0.91 6.87 20.60"}, "notes_on_the_results": {"doubts": ["Si5–Cl89 parted between intermediate 2 and the path's end, where no saddle was located, so the saddles given are those of other parts of the step.", "At saddle 1 none of the step's own bonds is clearly forming or breaking: each is either well beyond a bond's length or little changed by the unstable mode, in which H93 moves most. So it's either a very loose saddle or that of another motion on the way, such as a group's turning. Values that rest on it are this path's, and a better path may lie lower."]}, "run_times": ["relaxations with the learned potential PET-MAD and D3(BJ) (90 atoms): 24 s on 8 vCPUs (AMD EPYC).", "search for the step's paths with the learned potential PET-MAD and D3(BJ), 2 runs (93 atoms): 1,401 to 2,065 s each on 16 vCPUs (AMD EPYC, Intel Xeon).", "single points of a molecule or a capped cluster in HSE06-D3(BJ), ωB97M-V, r²SCAN+rVV10, in a triple-zeta basis, in PySCF, 5 runs (23 to 26 atoms): 176 to 288 s each on 16 vCPUs (AMD EPYC).", "single points of a molecule or a capped cluster in HSE06-D3(BJ), ωB97M-V, r²SCAN+rVV10, in a triple-zeta basis, in PySCF (3 atoms): 8 s on 8 vCPUs (AMD EPYC)."]}